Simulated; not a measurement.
{"material": "amorphous Hf₀.₉P₀.₁O₂.₀₅ on monolayer MoS₂", "family": "amorphous insulators on monolayer channels", "design": {"channel": "MoS2", "host": "Hf", "guest": "P", "share": 0.1, "nitrogen": 0}, "what": "one periodic stack of amorphous Hf₀.₉P₀.₁O₂.₀₅ and monolayer MoS₂, with two interfaces", "formula": "Hf33Mo12H8O80P4S24", "method": "A stack is periodic, with one perfect trigonal prismatic sheet of 12 formula units between the two faces of a film of the insulator. The film was melted and quenched alone by the learned potential PET-MAD, with every mass set to 25 u, and four hydrogens on each face, which extra anions balance (two H₂O in an oxide). Restraints kept it within 21 Å, the anions apart, and each hydrogen on an anion near its face. That potential, with D3's dispersion, laid the sheet on the film and set the stack's height. Then r²SCAN+rVV10 relaxed its atoms for up to about eight steps at Γ, and r²SCAN at one other k-point lined up the sheet and the film's middle by the potentials at their atoms. The insulator's edges are medians over 6 cells of the glass alone, which PET-MAD quenched and r²SCAN relaxed. They are from PBE0 with 1/ε∞ of exact exchange, in one snapshot of PET-MAD's zero-point and 300 K vibrations. The sheet is cut from the 2H crystal, as r²SCAN+rVV10 relaxes that. Its edges are the free sheet's in HSE06, each moved as spin–orbit coupling moves r²SCAN's. The code is our DFT code, but for the crystal, the spin–orbit shifts and the glass's ε∞, which are VASP's.", "check_against_measurements": {"summary": "This method failed its check, against 20 barriers for holes by photoemission on MoS₂ and WS₂ of one or more layers. A change of insulator was 1.31 eV off (root mean square), where 0.5 was allowed and predicting no change gives 1.28. The values were 1.0 eV off, and the worst, one each of TiO₂ and ZnO, 2.5 eV. Three changes of channel on silica were 0.95 eV off, against 0.57. Six conduction edges by internal photoemission were from 0.4 eV too low to 1.4 eV too high. These figures are from before hydrogen was tethered to the anions in the melt. The channel's gap, which the barrier for electrons subtracts, is unchecked, as are the density, the permittivity and the bonds.", "properties": {}}, "caveats": ["The barriers rest on the dipoles of the film's faces, which the potential and the assumed amount of hydrogen set, and the standard errors leave that out. The potential feels no long-range field, and nothing keeps a film unpolarised. So a stack's barriers are for the film's middle, between faces whose own can differ by 2 eV. An insulator that is grown on a sheet may meet it quite differently, and its screening of the sheet's gap isn't included.", "A stack has a gap if r²SCAN gives it over 0.3 eV at its one k-point. The others are averaged in, and the mean is unsound if they are the majority.", "By our own rule, a cell is partly crystallised if its cations' strongest Bragg peak is over half a perfect crystal's. Glassy ones have 0.15 to 0.4 of it, and some lie between.", "The hybrid's gaps of these glasses can miss those of real films by about 2 eV either way. Silica's is 9.9 eV against a measured 8.9 (Afanas'ev and Stesmans, 2000).", "The quick quench leaves defects in some films, such as molecules of water, or silicon with under four anions."], "against_photoemission": "This very pair wasn't compared. In the check's HfO₂ on multilayer MoS₂, the barrier for holes is 0.19 eV above the median of 2 series of measurements (whose values span 0.2 eV). This design may miss by another amount.", "this_stack": {"electron_barrier_ev": 2.469, "hole_barrier_ev": 1.839, "r2scan_gap_at_one_k_point_ev": 2.14}, "mean_of_all_stacks": {"electron_barrier_ev": 2.424, "hole_barrier_ev": 1.885, "percent_with_a_gap": 100.0}, "partly_crystallised": false, "strongest_bragg_peak_of_the_cations": 0.285, "closest_pair_across_without_hydrogen": {"atoms": "S–O", "angstrom": 3.02}, "hydrogens_on_no_anion": 0, "oxygens_with_two_or_more_hydrogens": 0, "quench_ps": 14.1, "structure_from_learned_potential": {"lattice_angstrom": [[11.0, 0.0, 0.0], [-5.5, 9.526, 0.0], [0.0, 0.0, 25.329]], "sites_fractional": [["Mo", 0.1659, 0.6674, 0.0613], ["S", 0.8327, 0.3342, 0.0003], ["S", 0.8329, 0.3337, 0.1231], ["Mo", 0.3327, 0.0004, 0.0617], ["S", 0.9986, 0.6668, 0.0005], ["S", 0.9996, 0.6666, 0.1234], ["Mo", 0.1659, 0.1669, 0.0616], ["S", 0.8319, 0.8329, 0.0021], ["S", 0.8314, 0.8335, 0.1231], ["Mo", 0.3328, 0.5009, 0.061], ["S", 0.9996, 0.1674, 0.0004], ["S", 1.0, 0.1682, 0.1231], ["Mo", 0.4993, 0.8345, 0.0609], ["S", 0.1653, 0.5006, 0.9998], ["S", 0.1654, 0.5011, 0.1224], ["Mo", 0.4995, 0.3336, 0.0616], ["S", 0.1659, 0.0001, 0.0005], ["S", 0.1666, 0.0012, 0.1233], ["Mo", 0.6645, 0.6656, 0.0616], ["S", 0.3328, 0.3332, 0.0], ["S", 0.3326, 0.3336, 0.1225], ["Mo", 0.8326, 0.0014, 0.062], ["S", 0.4996, 0.6676, 0.9996], ["S", 0.5007, 0.67, 0.1219], ["Mo", 0.6662, 0.1675, 0.0616], ["S", 0.332, 0.8343, 0.9999], ["S", 0.3329, 0.8338, 0.1226], ["Mo", 0.8324, 0.5001, 0.0619], ["S", 0.4993, 0.1671, 0.0003], ["S", 0.4994, 0.1672, 0.123], ["Mo", 0.9999, 0.8334, 0.0622], ["S", 0.666, 0.4998, 0.0004], ["S", 0.6654, 0.5004, 0.1232], ["Mo", 0.9992, 0.3338, 0.0615], ["S", 0.6669, 0.0017, 0.0001], ["S", 0.6651, 0.0007, 0.123], ["Hf", 0.5777, 0.635, 0.3909], ["P", 0.7721, 0.1071, 0.5067], ["O", 0.6313, 0.0967, 0.686], ["O", 0.1231, 0.4377, 0.5691], ["O", 0.065, 0.76, 0.549], ["Hf", 0.2912, 0.423, 0.5868], ["O", 0.3294, 0.8495, 0.396], ["O", 0.9426, 0.242, 0.3217], ["Hf", 0.1045, 0.404, 0.4824], ["Hf", 0.2628, 0.5026, 0.2882], ["P", 0.0758, 0.8944, 0.5239], ["O", 0.7815, 0.0239, 0.4607], ["Hf", 0.0068, 0.8744, 0.4099], ["Hf", 0.9009, 0.3573, 0.5811], ["O", 0.9433, 0.9914, 0.3619], ["O", 0.2242, 0.7052, 0.6262], ["O", 0.3457, 0.8454, 0.7415], ["O", 0.0537, 0.8018, 0.3464], ["O", 0.2164, 0.0756, 0.3927], ["Hf", 0.1103, 0.3852, 0.7883], ["O", 0.9832, 0.4816, 0.3475], ["O", 0.9201, 0.9286, 0.8892], ["Hf", 0.4817, 0.427, 0.4888], ["Hf", 0.7072, 0.981, 0.6376], ["O", 0.1257, 0.0764, 0.7072], ["O", 0.4704, 0.0926, 0.7988], ["O", 0.1181, 0.0123, 0.5625], ["O", 0.176, 0.9417, 0.4758], ["O", 0.2209, 0.1084, 0.8436], ["O", 0.7907, 0.3273, 0.2836], ["Hf", 0.8695, 0.1159, 0.3862], ["O", 0.9217, 0.2124, 0.5267], ["O", 0.4271, 0.188, 0.5953], ["O", 0.3906, 0.5562, 0.6505], ["Hf", 0.8836, 0.5911, 0.4987], ["O", 0.1215, 0.8796, 0.6521], ["O", 0.9523, 0.454, 0.5019], ["O", 0.0225, 0.271, 0.4255], ["O", 0.2243, 0.7525, 0.8499], ["O", 0.6699, 0.8591, 0.3059], ["O", 0.5034, 0.4962, 0.5652], ["O", 0.3574, 0.722, 0.5424], ["Hf", 0.2413, 0.0826, 0.633], ["O", 0.7105, 0.3692, 0.7167], ["O", 0.9874, 0.6699, 0.7177], ["O", 0.6358, 0.9284, 0.8037], ["O", 0.7025, 0.1947, 0.4923], ["Hf", 0.4278, 0.4507, 0.7225], ["O", 0.9314, 0.835, 0.496], ["Hf", 0.6017, 0.1705, 0.316], ["O", 0.0575, 0.4395, 0.2601], ["O", 0.8552, 0.717, 0.6439], ["O", 0.4132, 0.3148, 0.7741], ["Hf", 0.0265, 0.1934, 0.6842], ["O", 0.4356, 0.6231, 0.7604], ["Hf", 0.4048, 0.7561, 0.4608], ["O", 0.548, 0.8095, 0.4029], ["O", 0.6805, 0.0154, 0.5541], ["O", 0.345, 0.9377, 0.5742], ["O", 0.4675, 0.262, 0.2887], ["Hf", 0.0079, 0.9998, 0.8239], ["Hf", 0.364, 0.6987, 0.6941], ["O", 0.2135, 0.5926, 0.4401], ["O", 0.7922, 0.75, 0.3949], ["O", 0.2274, 0.4608, 0.8508], ["O", 0.008, 0.6864, 0.4353], ["O", 0.0234, 0.1784, 0.8075], ["O", 0.852, 0.5298, 0.5771], ["Hf", 0.6443, 0.7762, 0.7646], ["O", 0.0007, 0.505, 0.7989], ["O", 0.4916, 0.6167, 0.4652], ["O", 0.5853, 0.852, 0.7064], ["Hf", 0.9703, 0.8618, 0.7068], ["O", 0.4533, 0.9598, 0.4825], ["O", 0.2694, 0.3709, 0.5071], ["O", 0.2634, 0.6845, 0.3141], ["O", 0.8557, 0.8463, 0.7757], ["O", 0.8893, 0.188, 0.6285], ["O", 0.1185, 0.9027, 0.777], ["O", 0.8703, 0.9812, 0.6827], ["O", 0.4697, 0.8499, 0.628], ["O", 0.3835, 0.1111, 0.6934], ["O", 0.685, 0.0979, 0.3658], ["O", 0.6722, 0.7962, 0.6108], ["Hf", 0.576, 0.2494, 0.6611], ["O", 0.4473, 0.2079, 0.487], ["Hf", 0.6433, 0.6158, 0.6302], ["Hf", 0.3182, 0.1105, 0.7702], ["O", 0.913, 0.8525, 0.2436], ["O", 0.2413, 0.3252, 0.3155], ["Hf", 0.1268, 0.678, 0.3731], ["O", 0.1804, 0.5811, 0.7316], ["O", 0.4572, 0.4142, 0.4035], ["O", 0.4863, 0.1769, 0.3766], ["O", 0.9435, 0.2864, 0.7308], ["O", 0.4418, 0.6145, 0.3326], ["O", 0.3671, 0.5357, 0.2237], ["O", 0.2094, 0.353, 0.7257], ["O", 0.6784, 0.6037, 0.3168], ["Hf", 0.1484, 0.7201, 0.7784], ["Hf", 0.5215, 0.123, 0.54], ["Hf", 0.8209, 0.8193, 0.3114], ["O", 0.6395, 0.6321, 0.7106], ["O", 0.4909, 0.9864, 0.2866], ["P", 0.3477, 0.805, 0.5892], ["Hf", 0.9086, 0.4494, 0.7257], ["O", 0.19, 0.2423, 0.626], ["O", 0.9714, 0.4736, 0.649], ["Hf", 0.5467, 0.0001, 0.7554], ["Hf", 0.0074, 0.6699, 0.6277], ["Hf", 0.3666, 0.0401, 0.4314], ["O", 0.5151, 0.4005, 0.6618], ["P", 0.9413, 0.3725, 0.302], ["O", 0.6825, 0.2487, 0.5942], ["O", 0.6877, 0.5095, 0.4789], ["Hf", 0.4788, 0.829, 0.3307], ["Hf", 0.3462, 0.2557, 0.354], ["H", 0.6161, 0.5637, 0.2871], ["H", 0.4512, 0.2864, 0.2541], ["H", 0.3296, 0.5128, 0.1885], ["H", 0.9932, 0.8549, 0.2278], ["H", 0.2567, 0.5475, 0.8692], ["H", 0.2542, 0.2004, 0.8586], ["H", 0.8806, 0.8977, 0.9238], ["H", 0.2899, 0.8345, 0.8691]]}, "structure_after_r2scan": {"lattice_angstrom": [[11.0, 0.0, 0.0], [-5.5, 9.526, 0.0], [0.0, 0.0, 25.329]], "sites_fractional": [["Mo", 0.1393, 0.6756, 0.0591], ["S", 0.8063, 0.3428, 0.9977], ["S", 0.8065, 0.3423, 0.1211], ["Mo", 0.3057, 0.009, 0.0593], ["S", 0.9723, 0.6758, 0.9977], ["S", 0.9732, 0.6755, 0.1212], ["Mo", 0.1384, 0.1746, 0.0592], ["S", 0.8046, 0.8415, 0.9992], ["S", 0.805, 0.8418, 0.1213], ["Mo", 0.306, 0.5095, 0.0587], ["S", 0.9721, 0.1752, 0.9976], ["S", 0.9728, 0.1759, 0.1212], ["Mo", 0.4729, 0.8431, 0.0587], ["S", 0.139, 0.509, 0.9972], ["S", 0.1399, 0.5093, 0.1207], ["Mo", 0.473, 0.3421, 0.0591], ["S", 0.1387, 0.0081, 0.9977], ["S", 0.1393, 0.0088, 0.1212], ["Mo", 0.6383, 0.6748, 0.0594], ["S", 0.3056, 0.3415, 0.9974], ["S", 0.3056, 0.3414, 0.12], ["Mo", 0.8056, 0.0094, 0.0597], ["S", 0.4728, 0.6759, 0.997], ["S", 0.473, 0.6777, 0.12], ["Mo", 0.6396, 0.1759, 0.0593], ["S", 0.3056, 0.8427, 0.9973], ["S", 0.3062, 0.8422, 0.1207], ["Mo", 0.8061, 0.509, 0.0596], ["S", 0.4727, 0.1754, 0.9976], ["S", 0.4727, 0.1756, 0.121], ["Mo", 0.9727, 0.8421, 0.0597], ["S", 0.6396, 0.5087, 0.9977], ["S", 0.6388, 0.5086, 0.1212], ["Mo", 0.973, 0.3424, 0.0593], ["S", 0.6402, 0.01, 0.9974], ["S", 0.6386, 0.009, 0.1211], ["Hf", 0.5876, 0.6332, 0.3921], ["P", 0.7793, 0.1049, 0.5076], ["O", 0.6372, 0.093, 0.687], ["O", 0.1292, 0.4358, 0.5692], ["O", 0.0743, 0.7588, 0.5489], ["Hf", 0.2976, 0.4221, 0.5869], ["O", 0.3394, 0.8477, 0.3977], ["O", 0.9435, 0.2343, 0.3235], ["Hf", 0.1096, 0.3982, 0.4822], ["Hf", 0.2753, 0.5046, 0.2897], ["P", 0.0856, 0.8933, 0.5238], ["O", 0.7857, 0.019, 0.4619], ["Hf", 0.0192, 0.8738, 0.4101], ["Hf", 0.9086, 0.3554, 0.5816], ["O", 0.9514, 0.9883, 0.3629], ["O", 0.2318, 0.7023, 0.6268], ["O", 0.3529, 0.843, 0.7421], ["O", 0.0651, 0.7997, 0.3468], ["O", 0.2269, 0.0744, 0.3929], ["Hf", 0.1187, 0.3866, 0.7875], ["O", 0.9946, 0.4785, 0.3491], ["O", 0.9296, 0.9283, 0.8898], ["Hf", 0.4893, 0.4245, 0.4897], ["Hf", 0.7148, 0.9792, 0.6385], ["O", 0.1341, 0.0749, 0.7075], ["O", 0.4809, 0.0937, 0.7988], ["O", 0.1277, 0.0111, 0.5624], ["O", 0.1869, 0.941, 0.4759], ["O", 0.2288, 0.1059, 0.8445], ["O", 0.8, 0.3266, 0.2854], ["Hf", 0.8696, 0.1056, 0.3868], ["O", 0.9294, 0.2082, 0.5274], ["O", 0.4337, 0.1836, 0.596], ["O", 0.3971, 0.5533, 0.6512], ["Hf", 0.8928, 0.5884, 0.4983], ["O", 0.1284, 0.8786, 0.6521], ["O", 0.9579, 0.4492, 0.5016], ["O", 0.0211, 0.2638, 0.4259], ["O", 0.2304, 0.7578, 0.8504], ["O", 0.6838, 0.861, 0.3055], ["O", 0.5099, 0.4926, 0.5659], ["O", 0.3675, 0.718, 0.5438], ["Hf", 0.2482, 0.0816, 0.6335], ["O", 0.7173, 0.3672, 0.7172], ["O", 0.9977, 0.6702, 0.7182], ["O", 0.6412, 0.923, 0.8053], ["O", 0.7115, 0.1936, 0.4927], ["Hf", 0.4349, 0.4474, 0.7225], ["O", 0.9419, 0.8355, 0.4957], ["Hf", 0.608, 0.1679, 0.3157], ["O", 0.067, 0.433, 0.2624], ["O", 0.8626, 0.7146, 0.6451], ["O", 0.4184, 0.3116, 0.7746], ["Hf", 0.034, 0.1917, 0.6851], ["O", 0.4419, 0.6189, 0.761], ["Hf", 0.4141, 0.7531, 0.4617], ["O", 0.5589, 0.8069, 0.4042], ["O", 0.6872, 0.0146, 0.5552], ["O", 0.3535, 0.9336, 0.5748], ["O", 0.4739, 0.2586, 0.2888], ["Hf", 0.0168, 0.999, 0.8235], ["Hf", 0.3722, 0.6964, 0.6951], ["O", 0.2219, 0.589, 0.4409], ["O", 0.8027, 0.747, 0.3945], ["O", 0.2319, 0.4584, 0.8513], ["O", 0.0193, 0.6855, 0.4357], ["O", 0.0316, 0.1751, 0.8047], ["O", 0.8608, 0.5297, 0.5766], ["Hf", 0.6505, 0.7716, 0.766], ["O", 0.0087, 0.5053, 0.7992], ["O", 0.4985, 0.6135, 0.4664], ["O", 0.5938, 0.8496, 0.7078], ["Hf", 0.9779, 0.8608, 0.7069], ["O", 0.4636, 0.9579, 0.4835], ["O", 0.2759, 0.3681, 0.5073], ["O", 0.2756, 0.6863, 0.3151], ["O", 0.8632, 0.8453, 0.7757], ["O", 0.8976, 0.187, 0.6293], ["O", 0.1261, 0.902, 0.7776], ["O", 0.8784, 0.98, 0.6832], ["O", 0.4777, 0.8474, 0.6296], ["O", 0.3897, 0.108, 0.694], ["O", 0.6794, 0.0791, 0.3648], ["O", 0.6798, 0.7942, 0.6118], ["Hf", 0.5829, 0.2457, 0.6619], ["O", 0.4566, 0.206, 0.4876], ["Hf", 0.6508, 0.6136, 0.6303], ["Hf", 0.3262, 0.1078, 0.7706], ["O", 0.9229, 0.8399, 0.2442], ["O", 0.2508, 0.3284, 0.3191], ["Hf", 0.1392, 0.6766, 0.3739], ["O", 0.1884, 0.5781, 0.7328], ["O", 0.4662, 0.4123, 0.4044], ["O", 0.4966, 0.1762, 0.3771], ["O", 0.9526, 0.2885, 0.731], ["O", 0.4543, 0.6178, 0.3333], ["O", 0.3814, 0.532, 0.2257], ["O", 0.2172, 0.352, 0.7255], ["O", 0.6832, 0.601, 0.3173], ["Hf", 0.1553, 0.719, 0.7791], ["Hf", 0.5295, 0.1203, 0.5409], ["Hf", 0.8302, 0.815, 0.3121], ["O", 0.6455, 0.6298, 0.7107], ["O", 0.4967, 0.9855, 0.2855], ["P", 0.3565, 0.8016, 0.5902], ["Hf", 0.9154, 0.4495, 0.726], ["O", 0.197, 0.2416, 0.6262], ["O", 0.9766, 0.4727, 0.6494], ["Hf", 0.5537, 0.9961, 0.7567], ["Hf", 0.0154, 0.6696, 0.6276], ["Hf", 0.378, 0.0385, 0.4319], ["O", 0.5226, 0.3974, 0.6623], ["P", 0.95, 0.3686, 0.3039], ["O", 0.6904, 0.2481, 0.5952], ["O", 0.6961, 0.5104, 0.4792], ["Hf", 0.4958, 0.8351, 0.3316], ["Hf", 0.3559, 0.2546, 0.3548], ["H", 0.6182, 0.5642, 0.2881], ["H", 0.4603, 0.2847, 0.254], ["H", 0.3458, 0.4869, 0.1921], ["H", 0.0012, 0.8313, 0.2326], ["H", 0.2598, 0.5386, 0.8736], ["H", 0.2655, 0.1975, 0.8603], ["H", 0.8635, 0.9189, 0.9165], ["H", 0.2758, 0.8286, 0.8769]]}, "definitions": "The barrier for holes is the channel's valence edge less the insulator's, and that for electrons is the insulator's conduction edge less the channel's. By our own rule, the glass's valence edge passes over one filled level for every 20 anions, which in oxides usually puts it 0.2 to 0.7 eV under the highest, and with nitrogen can put it further. Its conduction edge passes over up to as many empty levels that are spread over fewer than ten atoms.", "run_times": ["r²SCAN and HSE06 on the channel in our DFT code, 2 runs (3 to 12 atoms): 8 to 30 s each on 16 vCPUs (AMD EPYC, Intel Xeon).", "melt, quench and vibrations of the glass with PET-MAD, 6 runs (110 atoms): 2,249 to 2,726 s each on 4 vCPUs (AMD EPYC).", "r²SCAN relaxation of the glass in our DFT code, 6 runs (110 atoms): 255 to 842 s each on 16 vCPUs (AMD EPYC).", "levels of the glass in our DFT code, once with HSE06 and twice with dielectric-dependent PBE0, 6 runs (110 atoms): 584 to 987 s each on 16 vCPUs (AMD EPYC, Intel Xeon).", "melt and quench of the film with PET-MAD, 16 runs (125 atoms): 1,835 to 2,173 s each on 4 vCPUs (AMD EPYC).", "relaxation of the sheet on the film with PET-MAD and D3, 16 runs (161 atoms): 470 to 1,150 s each on 4 vCPUs (AMD EPYC).", "r²SCAN+rVV10 relaxation of the stack in our DFT code, 16 runs (161 atoms): 101 to 200 s each on 16 vCPUs (AMD EPYC, Intel Xeon)."]}